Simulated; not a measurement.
{"formula": "Na3Bi2Cl9", "space_group": "P321", "property": "Bader charges", "method": {"name": "r²SCAN+rVV10, with Bader's analysis of the density", "program": "our DFT code", "known_error": "In our tests on over 100 crystals, our DFT code's and VASP's mean charges of an element differed by 0.01 e in the median, and by about 0.3 e at most, in perchlorates, where our DFT code's match a calculation with all the electrons."}, "notes": ["A Bader charge is not an oxidation state: in a salt it's usually smaller, and in an alloy it also counts how the atoms share the space.", "Our own script averages the atoms' charges, and gives any maximum of the density on a bond between two like atoms of a non-metal or metalloid to those atoms.", "The values leave out spin–orbit coupling.", "The remaining notes are on the crystal's structure and ground state.", "Without spin–orbit coupling, the gap in r²SCAN+rVV10 of a compound of Pb, Bi or Po can be far wider than the real one, as it is in PbTe and Bi₂Te₃.", "With spin–orbit coupling a gap in r²SCAN+rVV10 is usually too narrow, so it needn't be nearer the real one than the gap without."], "values": {"mean_charges_e": {"Na": 0.9, "Bi": 1.75, "Cl": -0.69}, "mean_basin_volumes_Å3": {"Na": 10.8, "Bi": 20.3, "Cl": 37.0}}, "structure": {"cell": {"a": 7.028, "c": 9.875}, "sites": [["Na", "1a", 0, 0, 0], ["Na", "2d", "1/3", "2/3", 0.4445], ["Bi", "2d", "1/3", "2/3", 0.825], ["Cl", "3e", 0.3666, 0, 0], ["Cl", "6g", 0.0441, 0.6896, 0.6716]], "relaxed_in": "r²SCAN+rVV10", "starting_structure": "a guess, made by putting other elements into another crystal's structure, and relaxing or resizing it with learned potentials"}, "ground_state": {"method": "r²SCAN+rVV10", "program": "our DFT code", "energy_above_hull_meV_per_atom": 74, "magnetic_order": "none"}, "notes_on_the_results": {"notes": ["The basins leave out 4% of the cell, where the density is under 0.001 electrons per bohr³."]}, "run_times": {"this_property": ["Our DFT code, r²SCAN+rVV10 single point with Bader charges (14 atoms, 108 k-points): 16 s on 4 vCPUs (AMD EPYC)."]}}